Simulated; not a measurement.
{"formula": "Hf2TiS6", "space_group": "C2/m", "property": "effective masses", "method": {"name": "r²SCAN+rVV10 without spin–orbit coupling or phonons, as the bare bands' conductivity masses, averaged over each edge's carriers at 300 K", "program": "The DFT code and BoltzTraP2 26.3.1"}, "notes": ["A carrier's mass is the harmonic mean over directions.", "The distance to the next band is the least at one k-point, among the states within 0.1 eV of the edge.", "Coordinates of k are in the reciprocal axes of the conventional cell."], "caution": "Some of these results are doubtful; see the notes after them.", "values": {"electron_mass_mₑ": 0.91, "electron_masses_by_direction_mₑ": {"along b": 0.35, "at 4° from a": 2.4, "at 4° from the normal to the ab plane": 14}, "electron_mass_within_layers_mₑ": 0.67, "electron_density_of_states_mass_mₑ": 2.3, "effective_density_of_conduction_states_at_300_K_per_cm3": 8.6e+19, "conduction_bottom_at": "zone-boundary point k = (0, 0, 0.5)", "distance_to_the_next_conduction_band_eV": 0.43, "hole_mass_mₑ": 0.72, "hole_masses_by_direction_mₑ": {"along [10−1]": 0.3, "at 25° from [101]": 2.3, "along b": 2.3}, "hole_mass_within_layers_mₑ": 2.3, "hole_density_of_states_mass_mₑ": 2.8, "effective_density_of_valence_states_at_300_K_per_cm3": 1.2e+20, "valence_top_at": "near k = (0.17, 0, 0.17)", "distance_to_the_next_valence_band_eV": 0.0}, "structure": {"cell": {"a": 13.21, "b": 3.564, "c": 8.495, "beta": 105.65}, "sites": [["Hf", "4i", 0.3342, 0, 0.6719], ["Ti", "2a", 0, 0, 0], ["S", "4i", 0.0262, 0, 0.2949], ["S", "4i", 0.306, 0, 0.3623], ["S", "4i", 0.3689, 0, 0.9778]], "relaxed_in": "r²SCAN+rVV10", "starting_structure": "a calculated one from the Alexandria database"}, "ground_state": {"method": "r²SCAN+rVV10", "program": "dft", "energy_above_hull_meV_per_atom": 14, "magnetic_order": "none"}, "notes_on_the_results": {"notes": ["With spin–orbit coupling the valence top is at Γ, so the holes' masses may differ from these.", "The gap of these bands, 0.70 eV, is well under HSE06's with spin–orbit coupling, 1.28, so their edges may be other states than the real ones, or have other shapes.", "The remaining notes are on the crystal's structure and ground state.", "At its size, the gap in r²SCAN+rVV10 is typically 20 to 40% too narrow, by our tests, and can be under half the real one."], "on_the_method": {"known_error": "These bands' gap is far from HSE06's, which our tests don't cover, and a light band's mass can then be off by a factor of two or more."}}, "run_times": {"this_property": ["r²SCAN+rVV10 single point with band energies, 5 runs (9 atoms, 120 k-points): from 7 s (bands at 82 k-points) to 15 s (bands at 289 k-points) on 16 vCPUs (AMD EPYC), summing to 55 s.", "r²SCAN+rVV10 single point with band energies (9 atoms, 120 k-points, bands at 1 k-point): 11 s on 4 vCPUs (AMD EPYC).", "BoltzTraP2, band interpolation and Boltzmann transport (9 atoms, 5 bands, 600 irreducible k-points): 7 s on 4 vCPUs (Intel Xeon).", "Together these used 16 vCPU-minutes."]}}